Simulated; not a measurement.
{"formula": "K2VBr2F4", "space_group": "Fmmm", "property": "Bader charges", "method": {"name": "r²SCAN+U (U = 1 eV on V), with Bader's analysis of the density", "program": "our DFT code", "known_error": "In our tests on over 100 crystals, our DFT code's and VASP's mean charges of an element differed by 0.01 e in the median, and by about 0.3 e at most, in perchlorates, where our DFT code's match a calculation with all the electrons."}, "notes": ["A Bader charge is not an oxidation state: in a salt it's usually smaller, and in an alloy it also counts how the atoms share the space.", "Our own script averages the atoms' charges, and gives any maximum of the density on a bond between two like atoms of a non-metal or metalloid to those atoms.", "The remaining notes are on the crystal's structure and ground state.", "In our tests on five chlorides and bromides, the gap in r²SCAN with a U was up to 1.5 eV too narrow. We have tested no fluoride, whose gap may be several eV too narrow.", "r²SCAN+U can choose the wrong magnetic order, or give one to a crystal that really has none.", "A U can give moments to a compound with one d electron that really has none, as it does the metal SrVO₃, and VO₂, whose ions really pair."], "caution": "The crystal's structure or ground state is in some doubt; see the notes after the results.", "values": {"mean_charges_e": {"K": 0.89, "V": 2.25, "Br": -0.61, "F": -0.7}, "mean_basin_volumes_Å3": {"K": 20.6, "V": 7.3, "Br": 42.1, "F": 16.8}}, "structure": {"cell": {"a": 8.78, "b": 9.564, "c": 9.583}, "sites": [["K", "8f", 0.25, 0.25, 0.25], ["V", "4a", 0, 0, 0], ["Br", "8g", 0.2887, 0, 0], ["F", "16m", 0, 0.1328, 0.1372]], "relaxed_in": "r²SCAN+U (U = 1 eV on V)", "starting_structure": "a calculated one, made by putting other elements into a structure from the Materials Project or the Crystallography Open Database and relaxing it with the learned potential PET-OMat"}, "ground_state": {"method": "r²SCAN+U", "program": "our DFT code", "energy_above_hull_meV_per_atom": 8, "magnetic_order": "ferromagnetic", "kind_of_order_is_decided_in_this_method": false}, "notes_on_the_results": {"notes": ["The remaining notes are on the crystal's structure and ground state.", "The crystal's structure is within 0.1 Å of space group I4/mmm.", "The magnetic order is undecided, since the lowest states are too close to rank with confidence.", "The gap depends on the order: in r²SCAN+U and on the same k-points, another state, with opposed spins and no net moment, has a gap that is 0.08 eV wider."]}, "run_times": {"this_property": ["Our DFT code, r²SCAN+U single point with Bader charges (9 atoms, 6×6×6 k-mesh, spin-polarised): 61 s on 4 vCPUs (Intel Xeon)."]}}